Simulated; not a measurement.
{"formula": "SrGe7N10", "space_group": "Pc", "property": "elastic stiffness", "method": {"name": "r²SCAN, from the stresses under small strains with the atoms relaxed, at 0 K", "program": "dft", "known_error": "In our tests of r²SCAN on semiconductors and insulators without moments, the bulk modulus was typically 6% from the measured one (167 crystals), and the shear modulus 4%, mostly too high (57)."}, "notes": ["The remaining notes are on the crystal's structure and ground state.", "The gap in r²SCAN is typically 20 to 30% too narrow, by our tests."], "caution": "Some of these results are doubtful; see the notes after them.", "structure": {"cell": {"a": 7.207, "b": 7.114, "c": 10.16, "beta": 105.74}, "sites": [["Sr", "2a", -0.0073, 0.0272, -0.0067], ["Ge", "2a", 0.0631, 0.3737, 0.3221], ["Ge", "2a", 0.2481, 0.3642, 0.641], ["Ge", "2a", 0.3714, 0.0293, 0.3081], ["Ge", "2a", 0.428, 0.3696, 0.9458], ["Ge", "2a", 0.5663, 0.0281, 0.6181], ["Ge", "2a", 0.6172, 0.3782, 0.2503], ["Ge", "2a", 0.8031, 0.3935, 0.5598], ["N", "2a", 0.0265, 0.3742, 0.5], ["N", "2a", 0.1455, 0.1422, 0.2944], ["N", "2a", 0.2057, 0.4131, 0.8093], ["N", "2a", 0.3424, 0.1262, 0.6546], ["N", "2a", 0.4147, 0.4602, 0.1108], ["N", "2a", 0.4614, 0.1162, 0.9627], ["N", "2a", 0.5993, 0.1253, 0.2735], ["N", "2a", 0.6286, 0.5, 0.9096], ["N", "2a", 0.7745, 0.1562, 0.6116], ["N", "2a", 0.8336, 0.4165, 0.1908]], "relaxed_in": "r²SCAN", "starting_structure": "a calculated one from the Materials Project"}, "values": {"bulk_modulus_GPa": null, "shear_modulus_GPa": null, "young_modulus_GPa": null, "poisson_ratio": null, "elastically_stable": null, "elastic_constants_GPa": null, "density_g_per_cm3": 4.88}, "ground_state": {"method": "r²SCAN", "program": "dft", "energy_above_hull_meV_per_atom": 35, "magnetic_order": "none"}, "notes_on_the_results": {"notes": ["A strain of about 1% moves atoms by up to 0.75 Å, too far for the stresses to be taken as linear in it, so there are no reliable elastic constants. The crystal is very soft along that motion, or unstable. Atoms of the site Sr move furthest, one of them roughly along [101], under the strain ε₂ = −1%, ε₄ = +1.5% (x along a and y in the plane of a and b).", "A linear fit to the stresses all the same gives, in GPa, C₁₁ = 203, C₁₂ = 105, C₁₃ = 58.3, C₂₂ = 198, C₂₃ = 62.0, C₃₃ = 229, C₄₄ = 18.9, C₅₅ = 64.0, C₆₆ = 80.8, C₁₅ = −22.6, C₂₅ = −9.6, C₃₅ = −15.2, C₄₆ = −0.4 (atoms relaxed under strains of about 1%, x along a and y in the plane of a and b). Hill's mean of those gives a bulk modulus of 118 GPa and a shear modulus of 51.7 GPa. These numbers may be far off, and don't count as results."]}, "run_times": {"this_property": ["r²SCAN relaxation in a fixed cell for the elastic constants, 7 runs (36 atoms, 40 k-points): from 38 s to 1.7 min (both of those: 6 steps) on 16 vCPUs, summing to 8.9 min.", "r²SCAN relaxation in a fixed cell for the elastic constants (36 atoms, 40 k-points, 7 steps): 7 s on one H100 GPU.", "Together these used 2.4 vCPU-hours and 7 s of an H100."]}}